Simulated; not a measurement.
{"material": "amorphous In₉₀Mg₁₀ oxide", "nominal_atomic_percent": {"In": 36.73, "Mg": 4.08, "O": 59.18}, "how_its_cells_were_made": "The learned potential PET-MAD-S 1.6 cooled 6 melts of about 98 atoms (starting temperature 3200 to 3400 K) at 69 to 75 K/ps, with its pressure corrected to DFT's, to 45% of their starting temperature, and then to 300 K in a few ps. VASP, in r²SCAN+rVV10 without spin, then relaxed each glass's atoms and volume at 0 K. Springs kept the hot anions from pairing. So fast a quench leaves more disorder than a real glass has, and the composition may really crystallise or unmix.", "cell": "Number 3 of 6. One cell's values scatter about the glass's.", "atoms_in_the_cell": {"In": 36, "Mg": 4, "O": 58}, "structure": {"method": "A learned potential's quench, last relaxed in r²SCAN+rVV10 by our DFT code.", "cubic_cell_side_angstrom": 10.941, "positions_angstrom": {"In": [[2.39, 4.59, 0.09], [7.81, 2.88, 10.6], [8.44, 3.72, 7.44], [6.78, 9.62, 6.44], [3.09, 4.75, 3.95], [8.9, 0.81, 7.55], [0.27, 6.96, 10.28], [8.47, 8.81, 9.6], [4.9, 10.32, 3.25], [5.13, 4.45, 9.43], [10.71, 6.96, 3.96], [5.54, 10.6, 9.5], [2.54, 8.07, 2.93], [5.25, 5.25, 1.43], [0.51, 3.99, 8.42], [3.41, 7.17, 8.85], [2.49, 10.13, 0.23], [6.74, 4.39, 4.49], [6.22, 6.64, 6.91], [10.48, 10.11, 4.95], [3.9, 1.7, 5.24], [4.79, 1.97, 1.32], [3.68, 9.69, 6.45], [7.08, 1.35, 4.71], [10.52, 9.46, 1.63], [5.26, 8.17, 0.73], [10.45, 4.16, 1.28], [10.17, 3.95, 4.62], [5.45, 7.31, 3.93], [1.62, 1.56, 3.06], [9.59, 6.83, 7.03], [10.7, 1.23, 10.63], [8.3, 6.39, 1.67], [2.97, 1.53, 8.97], [7.73, 0.04, 1.06], [0.81, 9.66, 8.17]], "Mg": [[9.6, 1.6, 2.95], [0.91, 1.69, 6.17], [8.14, 5.85, 9.77], [8.07, 9.0, 3.78]], "O": [[4.23, 6.89, 2.24], [4.04, 5.89, 10.61], [4.83, 5.53, 4.9], [3.93, 0.69, 10.81], [1.37, 0.16, 9.54], [7.61, 10.25, 8.25], [7.45, 2.01, 6.75], [0.68, 3.21, 10.54], [5.23, 8.55, 7.36], [9.52, 10.29, 10.79], [1.64, 5.81, 9.13], [10.73, 0.02, 6.95], [5.42, 10.93, 5.28], [2.28, 2.99, 4.74], [0.05, 1.04, 4.38], [0.72, 9.0, 3.46], [4.01, 8.85, 10.05], [9.8, 8.26, 5.46], [10.69, 5.68, 5.68], [6.67, 1.14, 10.53], [8.25, 10.58, 5.27], [9.73, 5.18, 8.48], [1.78, 2.59, 7.68], [6.72, 5.71, 2.93], [2.35, 8.49, 7.55], [6.98, 7.88, 5.26], [6.36, 8.85, 2.69], [0.17, 3.04, 2.86], [9.69, 5.31, 3.02], [7.82, 7.21, 8.22], [0.94, 0.39, 1.38], [7.12, 4.23, 9.02], [5.93, 3.53, 0.54], [9.16, 1.94, 1.04], [1.8, 6.33, 3.74], [3.9, 8.76, 4.49], [6.6, 6.54, 0.3], [3.64, 1.13, 3.03], [6.75, 9.41, 10.81], [9.04, 10.61, 2.73], [9.36, 2.14, 9.11], [9.29, 7.95, 2.62], [6.31, 0.85, 2.49], [3.54, 3.93, 1.97], [2.45, 0.34, 5.83], [5.51, 2.77, 4.63], [9.22, 7.25, 10.8], [3.57, 3.26, 9.9], [4.35, 0.34, 7.95], [3.68, 9.44, 1.78], [8.69, 4.67, 0.36], [0.86, 5.71, 0.94], [7.66, 5.21, 6.16], [10.27, 2.99, 6.52], [4.66, 5.78, 7.9], [8.36, 2.89, 4.0], [1.12, 8.55, 0.47], [10.41, 8.18, 8.58]]}}, "density": {"method": "The volume that VASP's r²SCAN+rVV10 gave after the learned potential's quench.", "known_error": "It was 4% from the measured density (root mean square) in 45 oxide glasses and dense films.", "g_per_cm3": 6.54}, "thermal_conductivity": {"method": "Calculated by the harmonic theory of Allen and Feldman, in r²SCAN+rVV10 without spin, by our plane-wave PAW DFT code. That relaxed the cell's atoms again at its volume, to 0.003 eV/Å, and found its force constants by perturbation theory, at 500 eV and Γ. They were interpolated to 4×4×4 wavevectors, with the long-ranged forces of the Born charges. A mode's diffusivity sums its couplings to the others by the heat flux, and we gave that sum's delta function a Gaussian's standard deviation of 1.1 meV, which is four spacings of the lower half of the modes. The modes have Bose–Einstein statistics, and the structure is frozen at every temperature. Anharmonicity, the long free paths of sound waves, any electrons' heat and a film's interfaces are left out.", "known_error": "It usually reads low, and it failed its check on films. For about 55 bulk oxide glasses at room temperature, it gave a median 0.8 of the measured value, and 0.65 to 1.1 for eight in ten. About a quarter of those were measured as diffusivities, which we multiplied by our own heat capacities. For 19 oxide and nitride films the median was 0.8 too, but that range was 0.5 to 1.6, and it predicted the changes between one laboratory's films no better than assuming none. In–Zn and In–Ga–Zn oxides read 0.45 to 0.75, and no oxide of Hf or Zr could be checked. Other temperatures are nearly unchecked, and the cold values can be much lower still, as Si₃N₄'s was at 100 K.", "at_300_k_w_per_m_k": 0.794, "along_x_y_and_z_at_300_k_w_per_m_k": [0.799, 0.857, 0.725], "by_temperature_w_per_m_k": {"100 K": 0.442, "150 K": 0.581, "200 K": 0.68, "250 K": 0.747, "300 K": 0.794, "400 K": 0.849, "500 K": 0.879, "600 K": 0.896}}, "dielectric_response": {"method": "Perturbation theory in r²SCAN+rVV10 by our DFT code, on a shifted 2×2×2 mesh, with the ions' part from the harmonic modes at Γ. One soft mode can dominate that part in a cell.", "known_error": "These weren't themselves checked against measurements. In 356 oxide cells both constants were a median 2% above those of a method in VASP, whose static constant erred by about 25% against measured oxides. That one was 1.6 to 1.8 times too high for five of nine films with much La or Zr, and only 0.4 to 0.6 of the four highest measured constants, those of Nb₂O₅, SrTa₂O₆, LaLuO₃ and a bismuth borate.", "electronic_dielectric_constant": 4.31, "static_dielectric_constant": 17.2, "mean_born_charges_e": {"In": 3.21, "Mg": 2.1, "O": -2.14}}, "run_times": ["r²SCAN+rVV10 relaxation, perturbation theory with a field and Allen–Feldman sums in our DFT code (98 atoms): 696 s on 16 vCPUs (AMD EPYC)."]}